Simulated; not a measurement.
{"formula": "Mg3ZnO4", "space_group": "Cmmm", "property": "point defect", "of": {"defect": "N on O's site", "site": ["O", "4h", 0.2452, 0, 0.5]}, "method": {"name": "r²SCAN supercell at one k-point, searched from several starting structures in PBEsol, relaxed in VASP, given its energies by single points in our DFT code, corrected for its size, and set against HSE06's band edges", "program": "VASP 6.6.1 for the supercells' structures, with our DFT code for their energies, our DFT code for the band edges and the permittivity, our DFT code for the search for higher spins, and pydefect 0.10.1 for the correction", "known_error": "Twenty-four acceptors' levels were 0.26 eV from measured ones on average, and mostly too deep; formation energies were 0.5 eV off for Schottky and Frenkel pairs, nearly all in halides, and a like calculation of neutral oxygen vacancies was 0.8 eV off. All those tests but the oxygen vacancies' had VASP's energies for the supercells, and not our DFT code's. For those energies the cells weren't relaxed again in our DFT code, which would usually change the energies only slightly. A capture's relaxation and emission peak are more sensitive to that."}, "notes": ["N₂ and O₂ are taken as no richer than at 1000 K and 1 bar, and all else is at 0 K.", "The remaining notes are on the crystal's structure and ground state.", "The gap in r²SCAN is typically 20 to 30% too narrow, by our tests."], "caution": "Some of these results are doubtful; see the notes after them.", "structure": {"cell": {"a": 5.965, "b": 8.44, "c": 2.987}, "sites": [["Mg", "2a", 0, 0, 0], ["Mg", "4f", 0.25, 0.25, 0.5], ["Zn", "2b", 0.5, 0, 0], ["O", "4h", 0.2452, 0, 0.5], ["O", "4i", 0, 0.2473, 0]], "relaxed_in": "r²SCAN", "starting_structure": "a calculated one from the Alexandria database"}, "values": {"host_band_gap_eV": 5.29, "stable_charges": null, "transition_levels": [{"charges": "+3/+1", "above_valence_band_eV": null, "below_conduction_band_eV": null}, {"charges": "+1/0", "above_valence_band_eV": null, "below_conduction_band_eV": null}, {"charges": "0/-1", "above_valence_band_eV": 2.2, "below_conduction_band_eV": 3.09}], "formation_energy_with_fermi_level_at_valence_band_top_eV": {"+3": null, "+1": null, "0": 3.33, "-1": 5.53}, "formation_energy_with_fermi_level_in_mid_gap_eV": 2.89, "growth_for_these_energies": {"favours_the_defect": "most", "chemical_potentials_from_elements_at_0_K_eV": {"N": -1.03, "O": -3.27}, "in_equilibrium_with": ["the phases into which the crystal would decompose, in its place", "N₂ gas at 1000 K and 1 bar", "elemental Zn", "solid ZnO from the Materials Project"]}, "unpaired_electrons": {"+3": null, "+1": null, "0": 1, "-1": 0}, "capture_of_a_carrier": {"charge_before": 0, "captures": "electron", "zero_phonon_line_eV": 3.09, "relaxation_energy_eV": null, "mean_phonon_energy_meV": null, "huang_rhys_factor": null, "classical_barrier_to_nonradiative_capture_eV": null, "emission_peak_if_radiative_eV": null, "emission_width_at_300_K_eV": null}}, "ground_state": {"method": "r²SCAN", "program": "our DFT code", "energy_above_hull_meV_per_atom": 24, "magnetic_order": "none"}, "notes_on_the_results": {"notes": ["Charges from +3 to −1 were calculated, in a supercell of 96 atoms whose images lie 10.3 Å apart. There, at one mean-value k-point, away from Γ, VASP relaxed 21 defect structures with PBEsol, and then, with r²SCAN, the best at each charge that the defect held. A relaxation stops, often at its first step in the second functional, once it is predicted to gain under 4 meV more in the first or 8 meV in the second, and that gain is counted. One that runs out of steps may have up to 50 meV left. The size correction (after Kumagai and Oba) uses a static permittivity of 12.0 to 12.8 by axis. Of two sites it is on the one that is lowest at a charge of −1, by 0.27 eV in PBEsol. Its other charges were started only there, and on another site its levels may differ.", "Aligned by the mean electrostatic potential, HSE06's valence-band top lies 0.94 eV below r²SCAN's, and its conduction-band bottom 0.16 eV above r²SCAN's, whose gap is 4.19 eV with the supercell's settings. Unless it is said below, a deep level stays put while those edges move, so its depth changes by that edge's shift.", "The formation energies and levels are from single points in our DFT code with r²SCAN, at the same k-point, on the structures that VASP relaxed: the perfect cell's and the defect's at charges of +3, +2, +1, 0 and −1. The elements' energies are our DFT code's too, as the chemical potentials are. The structures, the spins, the orbitals that decide which states count and the relaxation that follows a capture are VASP's. So are r²SCAN's own gap and band edges above, and the energy by which the perfect crystal traps a carrier, which therefore compares only roughly with the energies here.", "At a charge of −1, it has 2 Zn at 1.99 Å and 4 Mg at 2.09 Å, where O had 4 Mg at 2.10 Å and 2 Zn at 2.13 Å. At a charge of 0, with one unpaired electron and 55% of the atoms' spin on one N, it has 2 Zn at 2.07 Å and 4 Mg at 2.14 to 2.17 Å, where O had 4 Mg at 2.10 Å and 2 Zn at 2.13 Å. At a charge of +1, with two unpaired electrons and 49% of the atoms' spin on one N, it has 2 Zn at 2.09 Å and 4 Mg at 2.18 to 2.27 Å, where O had 4 Mg at 2.10 Å and 2 Zn at 2.13 Å. At a charge of +3, with two unpaired electrons and 57% of the atoms' spin on one N, it has 1 O at 1.34 Å and 2 Mg at 1.98 Å, where O had 4 Mg at 2.10 Å and 2 Zn at 2.13 Å (of which 2 Mg are now 2.44 Å away and 2 Zn are now 3.03 Å away), and lies 1.0 Å off the site.", "These energies put the crystal 24 meV per atom above its competing phases of other formulas, which is within the functional's error, so it is taken as level with them, which narrows the chemical potentials' range or fixes them.", "Where a closed shell's last filled and first empty orbitals lay close in energy and were at least partly localised, our DFT code relaxed it in r²SCAN both without spin and as a triplet. For the charge of +3, where they lay 0.36 eV apart, the triplet was then relaxed in VASP too, and there it lies 0.39 eV lower than the closed shell, and so takes its place. No state with opposed spins and no net moment was sought.", "At a charge of 0 the defect can capture an electron from the conduction-band bottom, which frees 3.09 eV. The energy that the atoms then give to phonons is too sensitive to the small forces that were left on the initial structure, so it isn't given, and nor is what follows from it. Any error in HSE06's gap passes into these energies.", "This method gives each carrier all of its band edge's move from r²SCAN to HSE06, or none of it, though a carrier may really take a part. Carriers that several atoms near the defect share are given none, which may leave the calculated state too low at a charge of +3, +2, +1 and 0. Carriers in a wide orbital are given all of it, which raises the calculated state by 0.9 eV at a charge of +2, and may be too much. So the energy at a charge of +3, +2 or +1 turns on that, and isn't settled. That leaves the list of stable charges and the levels (+3/+1) and (+1/0) unsettled.", "By this method, the last hole at a charge of +3 is bound hardly more deeply, if at all, than one that traps itself in the perfect crystal, which gains 0.63 eV with its self-interaction avoided. So it may belong or pass to the host, and that charge may not be stable. Each charge's spin was chosen at a k-point that splits degenerate levels, and in PBEsol unless another came close there or a triplet was run as above, so a higher one may be the true one. Only the nearest neighbours are listed, so longer bonds may be left out. HSE06 often makes so wide a gap too narrow, by a few tenths of an eV or, in the widest, by over 2 eV, so levels may lie further from one edge or both than is given, and one just inside the true gap may be missed. The edges' error also passes into the formation energies of charged states, and of those with a shallow or localised carrier.", "Another form of this crystal is 1 meV per atom lower, so this one may be unstable to a distortion that this supercell can't hold.", "With two or more holes, this defect may have a lower structure than the search found, since the atoms around it can then bond or move in more ways than were tried. So the values that this is likeliest to change aren't given, and the others are for the structures that were found."]}, "run_times": {"this_property": ["Our DFT code, r²SCAN single point (8 atoms, 120 k-points): 3 s on 4 vCPUs (AMD EPYC).", "Our DFT code, HSE06 single point with band energies (8 atoms, 105 k-points, bands at 4 k-points): 17 s on 16 vCPUs (Intel Xeon).", "Our DFT code, r²SCAN single point with band energies (8 atoms, 250 k-points, bands at 4 k-points): 4 s on 4 vCPUs (AMD EPYC).", "Our DFT code, r²SCAN DFPT Γ-point phonons, permittivity and Born charges with their ground state (8 atoms, 120 k-points, further k-points of its own for the field's response): 10 s on 16 vCPUs (AMD EPYC).", "pydefect, finite-size charge corrections, 27 runs: 1 to 4 s each on 4 vCPUs, summing to 75 s.", "Our DFT code, r²SCAN relaxation of a supercell's atoms, to compare its spins, 2 runs (96 atoms, 1 k-point): 63 s (2 steps) and 4.7 min (spin-polarised, 4 steps) on 4 vCPUs (Intel Xeon).", "Our DFT code, r²SCAN single point, 6 runs (96 atoms, 1 k-point): from 31 s (charged cell) to 79 s (spin-polarised, charged cell) on 4 vCPUs (Intel Xeon), summing to 5.2 min.", "Its runs, timed or not, include those on the perfect crystal, and any on an element, but not those behind its hull of competing phases."]}}